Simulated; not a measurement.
{"formula": "YMgIr", "space_group": "P-62m", "property": "optical response and colour of a metal", "method": {"name": "r²SCAN", "program": "dft", "known_error": "In our tests on 21 metals, its reflectance near 633 nm missed the measured one by 4 percentage points in the median, but by 19 to 28 in copper, TiN and AuAl₂, and in an earlier test by 38 in VN."}, "notes": ["The spectrum is that of independent particles, without local fields or spin–orbit coupling. The free electrons' damping isn't calculated, but taken as 0.1 eV. The transitions between bands are smeared by 0.1 eV, and their lifetimes, which would smooth peaks and dips, are left out.", "A reflectance is a flat surface's at normal incidence, and the colour is that of its mirror reflection in daylight. They and ε are means over polarisations. The film is free-standing and has that mean ε, and the sunlight is AM1.5G. The sphere is far smaller than the wavelength, and a value for a range is a mean over photon energy.", "The lowest plasmon is taken as the first energy at which ε₁ rises through zero with an ε₂ under 2, or under 5 if that zero is sharp. The strongest peak of energy loss can lie far higher. Over 8 eV ε₁ often grazes zero, so the plasmon can be many eV wide, and another zero could have counted. Its energy hasn't been tested against measurement."], "caution": "The crystal's structure or ground state is in some doubt; see the notes after the results.", "values": {"unscreened_plasma_energy_of_free_electrons_eV": 3.17, "least_unscreened_plasma_energy_over_polarisations_eV": 3.1, "polarisation_of_plasmon_and_onset": "none, as they are those of the mean ε", "lowest_plasmon_eV": 13.23, "interband_onset_eV": null, "reflectance_percent": {"450 nm": 57, "550 nm": 56, "633 nm": 58, "650 nm": 58}, "permittivity_at_633_nm": {"ε1": -1.9, "ε2": 23}, "interband_ε2": {"0.5 eV": 34, "0.75 eV": 42, "1 eV": 37, "1.25 eV": 39, "1.5 eV": 32, "2 eV": 23, "3 eV": 14, "5 eV": 6.6}, "plasmonic_quality_−ε1/ε2_at_633_nm": 0.08, "colour_CIELAB": {"L*": 80, "a*": 1, "b*": 0, "C*": 1}, "sunlight_absorbed_by_an_opaque_piece_percent": 40, "daylight_through_a_10_nm_film_percent": 21, "width_of_hyperbolic_range_eV": 0.0, "absorption_of_a_small_sphere_in_water_um2_per_um3": {"400 to 700 nm": 15, "700 to 1350 nm": 4.0}, "mean_interband_ε2_from_800_to_2500_nm": 38}, "structure": {"cell": {"a": 7.229, "c": 4.065}, "sites": [["Y", "3f", 0.4096, 0, 0], ["Mg", "3g", 0.7563, 0, 0.5], ["Ir", "1a", 0, 0, 0], ["Ir", "2d", "1/3", "2/3", 0.5]], "relaxed_in": "r²SCAN", "starting_structure": "a calculated one from the Open Quantum Materials Database"}, "ground_state": {"method": "r²SCAN", "program": "dft", "energy_above_hull_meV_per_atom": 8, "magnetic_order": "none"}, "notes_on_the_results": {"notes": ["The free electrons' plasma energy is 3.17 eV (3.1 across c and 3.3 along c). The mean ε₁ first rises through zero at 0.50 eV, but with an ε₂ of 42 that is too damped to count as a plasmon. The lowest zero that is sharp, or has little loss, is the plasmon at 13.23 eV.", "Up to 8 eV, the mean ε₂ of the transitions between bands has local peaks of 43 at 0.8 eV and 8.4 at 4.8 eV. It is already over 1 at 0.3 eV, the lowest energy that is looked at, so no onset is given. A clear window, in which it stays under 1 just above the plasmon, is looked for only where the plasmon lies under 5 eV.", "At 633 nm, by axis, ε is −3.4 + 21i across c and 0.98 + 27i along c.", "The absorption of a small sphere of it in water has no strong, clear peak between 0.5 and 5 eV, but rises to 81 μm² per μm³ by 5 eV. The sphere's plasmon needs ε₁ near −3.5 and a small ε₂.", "From 1.34 eV to 2.03 eV, ε₁ is negative for one polarisation and positive for another, and that is the widest of several such stretches. But to count as hyperbolic it has to be larger in size than ε₂ in both, and no such range is 0.05 eV wide. Within that stretch it comes nearest at 1.44 eV, where ε is −7.4 + 37i across c and 10 + 32i along c.", "The remaining notes are on the crystal's structure and ground state.", "The crystal lies 8 meV per atom above another structure of this formula, one from OQMD in space group Pnma."]}, "run_times": {"this_property": ["r²SCAN single point with independent-particle optics (9 atoms, 396 k-points, 141 bands, k·p interpolation between the k-points): 1.9 min on 4 vCPUs (AMD EPYC)."]}}